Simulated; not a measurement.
{"property": "segregation of a dopant, solute or vacancy to a planar fault", "host": "Ru", "host_structure": "hcp", "fault": "I1 stacking fault on (0 0 0 1)", "guest": "Ag on a site of Ru", "series": ["Guests on sites of Ru at the I1 stacking fault on (0 0 0 1) in hcp Ru"], "definition": "A segregation energy is that of the cell with the guest at a site, less that with it at the reference, 10.7 Å from the fault's middle. A negative one means that the fault binds the guest.", "method": "r²SCAN, with plane waves and PAW, in a fixed periodic cell of 132 sites, in which the faults lie 23 Å apart and the guest 9.4 Å from its images. The learned potential PET-MAD, which knows no charge, relaxed 15 starts, with the guest or its neighbours pushed off each site. r²SCAN relaxed every atom, from each ideal site, keeping each start's symmetry. The plane waves faded out smoothly about a cutoff of 450 eV, with Gaussian smearing of 0.2 eV, and energies are taken to zero width. It was relaxed on 4×4×1 k-points, and its energy is on 7×7×2. The DFT code's search for lower electronic states ran on each final structure, on the coarser mesh, and included magnetic ones. PBEsol and RPBE repeated the main sites as single points on r²SCAN's structures, at 360 and 360 eV. The structures were scaled by 0.996 for PBEsol and 1.011 for RPBE, which brings the pure host to that functional's own volume. There is no spin–orbit coupling, and no vibration or temperature. Neighbours are listed out to 3.22 Å, or to 1.22 times the nearest one's distance if that is more.", "known_errors": "No segregation energy has been checked directly. The changes that they imply in an intrinsic fault's energy missed their check against four measured alloys of Cu and Ag, with 5 to 10% of solute: all fell, as measured, but the median error was 75% (8 mJ/m²), and the three of Cu fell too far. Wider or longer cells, or denser k-meshes, moved the energies of ten substitutional solutes in nonmagnetic elemental metals by 0.005 eV (5%) on average, and at most by 0.02. Larger cells weren't tried in compounds. A search with three times the starts and no symmetry changed one of 13 cases drawn at random, none of them an interstitial, by over 0.01 eV. That was Ni in TiN, by 0.06, which can leave its site in several directions. A metal's expansion is an estimate, corrected by the finer mesh's stress and a guessed stiffness, and can differ by 0.05 Å from its relaxed structure's.", "doubts": ["Some of these results are doubtful; see the notes after them."], "segregation_energy_on_the_site_nearest_the_fault's_middle_eV": {"r2SCAN": -0.463, "PBEsol": -0.43, "RPBE": -0.434}, "agreement": "The methods agree on the sign. They span 0.033, or 7% of their mean size.", "sites": [{"height_ang": 0.0, "segregation_energy_eV": {"r2SCAN": -0.463, "PBEsol": -0.43, "RPBE": -0.434}, "r2SCAN": {"without_the_guest": {"stacking": "cubic", "neighbours_ang": "6 Ru at 2.673, 6 Ru at 2.704", "bader_charge_e": -0.01}, "neighbours_ang": "6 Ru at 2.715, 4 Ru at 2.779, 2 Ru at 2.784", "move_off_the_site_ang": 0.0, "bader_charge_e": -0.12, "segregation_on_the_coarser_mesh_eV": -0.461}}, {"height_ang": -2.17, "segregation_energy_eV": {"r2SCAN": -0.281, "PBEsol": -0.258, "RPBE": -0.261}, "r2SCAN": {"without_the_guest": {"stacking": "hexagonal", "neighbours_ang": "3 Ru at 2.622, 3 Ru at 2.673, 6 Ru at 2.704", "bader_charge_e": 0.0}, "neighbours_ang": "3 Ru at 2.717, 3 Ru at 2.731, 6 Ru at 2.741", "move_off_the_site_ang": 0.06, "bader_charge_e": -0.11, "segregation_on_the_coarser_mesh_eV": -0.276}}, {"height_ang": -4.28, "segregation_energy_eV": {"r2SCAN": 0.115}, "r2SCAN": {"without_the_guest": {"stacking": "hexagonal", "neighbours_ang": "3 Ru at 2.622, 3 Ru at 2.643, 6 Ru at 2.704", "bader_charge_e": 0.01}, "neighbours_ang": "6 Ru at 2.690, 6 Ru at 2.740", "move_off_the_site_ang": 0.02, "bader_charge_e": -0.11, "segregation_on_the_coarser_mesh_eV": 0.094}}, {"height_ang": -8.55, "segregation_energy_eV": {"r2SCAN": -0.089}, "r2SCAN": {"without_the_guest": {"stacking": "hexagonal", "neighbours_ang": "3 Ru at 2.641, 3 Ru at 2.649, 6 Ru at 2.704", "bader_charge_e": 0.0}, "neighbours_ang": "2 Ru at 2.700, 4 Ru at 2.704, 6 Ru at 2.743", "move_off_the_site_ang": 0.01, "bader_charge_e": -0.12, "segregation_on_the_coarser_mesh_eV": -0.101}}, {"height_ang": -10.68, "role": "the reference", "stands_at_eV": 0.0, "r2SCAN": {"without_the_guest": {"stacking": "hexagonal", "neighbours_ang": "6 Ru at 2.640, 6 Ru at 2.704", "bader_charge_e": 0.0}, "neighbours_ang": "3 Ru at 2.696, 3 Ru at 2.701, 6 Ru at 2.742", "move_off_the_site_ang": 0.0, "bader_charge_e": -0.12}}], "change_in_the_fault's_energy_for_each_percent_of_those_sites_mJ_per_m2": {"about": "It's an estimate for dilute guests spread at random, with no segregation. One part sums the energies on the 5 atomic planes of Ru nearest the fault, and is uncertain by about 11.3, from the reference alone. The other is from the fault's own stress, as each per cent changes the lattice by +0.075%, taken as alike along all axes.", "r2SCAN": -19.1, "its_parts": {"from_the_sites": -20.1, "from_the_lattice": 1.1}}, "relaxation_volume_at_the_reference_from_the_cell's_pressure_r2SCAN_ang3": 3.0, "clean_fault_r2SCAN": {"energy_mJ_per_m2": 353, "expansion_along_the_normal_ang": 0.04, "volume_for_each_site_ang3": 13.52}, "perfect_crystal_r2SCAN": {"space_group": "P6_3/mmc (194)", "unstrained_cell_to_which_the_indices_refer": {"a_ang": 2.704, "b_ang": 2.704, "c_ang": 4.263, "alpha": 90.0, "beta": 90.0, "gamma": 120.0}, "bulk_modulus_at_fixed_shape_and_sites_GPa": 338}, "structures_r2SCAN": {"about": "The atoms are those nearest the guest, in Å from it, with z along the fault's normal.", "cell_ang": [[8.113, -4.684, 0.0], [0.0, 9.368, 0.0], [-1.352, 0.781, 23.483]], "at_a_height_of_0.0_ang": ["Ag 0.000 0.000 0.000", "Ru 0.004 1.572 -2.213", "Ru 1.359 0.790 2.213", "Ru -1.359 -0.790 -2.213", "Ru -0.004 -1.572 2.213", "Ru -1.366 0.789 2.212", "Ru 1.366 -0.789 -2.212", "Ru 2.779 0.001 0.002", "Ru 1.388 -2.407 0.002", "Ru -2.779 -0.001 -0.002", "Ru -1.388 2.407 -0.002", "Ru 1.392 2.411 0.000", "Ru -1.392 -2.411 0.000", "Ru 2.692 -1.554 2.166", "Ru -2.692 1.554 -2.166", "Ru -0.003 3.116 2.166", "Ru 2.700 1.555 -2.166", "Ru -2.700 -1.555 2.166", "Ru 0.003 -3.116 -2.166", "Ru 0.006 -0.004 -4.288", "Ru -0.006 0.004 4.288", "Ru 1.347 -3.901 2.180", "Ru -1.347 3.901 -2.180", "Ru 2.710 -3.125 -2.178", "Ru 4.061 -0.784 -2.178", "Ru -4.061 0.784 2.178", "Ru -2.710 3.125 2.178", "Ru -4.056 -2.342 0.000", "Ru 0.000 4.684 0.000", "Ru -4.056 2.342 0.000"], "at_the_reference": ["Ag 0.000 0.000 0.000", "Ru -1.364 0.787 2.186", "Ru 1.364 0.794 -2.187", "Ru -0.005 -1.578 -2.187", "Ru 1.375 0.788 2.187", "Ru 0.006 -1.585 2.187", "Ru -1.373 0.793 -2.187", "Ru 2.741 0.003 0.000", "Ru 1.368 -2.376 0.000", "Ru 1.373 2.374 -0.001", "Ru -1.369 -2.376 -0.001", "Ru -2.742 0.002 -0.002", "Ru -1.373 2.373 -0.002", "Ru 2.694 -1.555 -2.125", "Ru -2.693 -1.562 2.125", "Ru 0.006 3.113 2.125", "Ru -2.703 -1.556 -2.126", "Ru -0.003 3.119 -2.126", "Ru 2.705 -1.562 2.125", "Ru -0.009 0.005 -4.261", "Ru 0.005 -0.003 4.270", "Ru -4.054 0.780 2.136", "Ru -2.703 3.121 2.136", "Ru 4.056 0.785 -2.138", "Ru 1.348 -3.905 -2.138", "Ru 1.358 -3.912 2.137", "Ru -2.714 3.128 -2.138", "Ru 4.056 2.342 -0.001", "Ru 0.000 -4.683 -0.001", "Ru -4.056 2.342 0.000"]}, "notes_on_the_results": {"doubts": ["The two farthest sites differ by 0.089 eV, or 19% of the largest energy near the fault, so the reference is that uncertain."]}, "run_times": ["r²SCAN relaxation of the perfect crystal, in the DFT code (2 atoms): 19 s on 8 vCPUs (AMD EPYC).", "r²SCAN relaxation of a fault, with single points of it and of the perfect crystal, in the DFT code (11 atoms): 214 s on 16 vCPUs (AMD EPYC).", "a search of a guest's sites and forms on the learned potential PET-MAD (132 atoms): 51 s on 16 vCPUs (AMD EPYC).", "r²SCAN runs of the wide cell without a guest, in the DFT code, 2 runs (132 atoms): 136 to 324 s each on 16 vCPUs (AMD EPYC).", "r²SCAN relaxation and single point of a guest at one site, in the DFT code, 5 runs (132 atoms): 2,054 to 2,793 s each on 16 vCPUs (AMD EPYC).", "PBEsol search for the perfect crystal's volume, in the DFT code (2 atoms): 7 s on 8 vCPUs (AMD EPYC).", "PBEsol single points on r²SCAN's structures, in the DFT code, 3 runs (132 atoms): 647 to 1,075 s each on 16 vCPUs (AMD EPYC, Intel Xeon).", "RPBE search for the perfect crystal's volume, in the DFT code (2 atoms): 9 s on 8 vCPUs (AMD EPYC).", "RPBE single points on r²SCAN's structures, in the DFT code, 3 runs (132 atoms): 650 to 929 s each on 16 vCPUs (AMD EPYC, Intel Xeon)."]}